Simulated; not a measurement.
{"material": "monolayer phosphorene on Pb(100)", "family": "contacts to monolayer semiconductors", "design": {"channel": "phosphorene", "contact": "Pb", "face": "(100)"}, "system": "monolayer phosphorene on Pb(100)", "channel": "phosphorene", "contact": "Pb", "contact_structure": "fcc", "contact_face": "(100)", "method": "One unstrained sheet on a slab of the contact, relaxed in r²SCAN+rVV10 by our DFT code, with 0.1 eV of Gaussian smearing, from a structure that the learned potential PET-MAD had chosen and relaxed. The free sheet's HSE06 band edges, with spin–orbit shifts from r²SCAN in VASP, are placed by the electrostatic potential at the sheet's innermost atoms. The values are the cells' weighted mean.", "check_against_measurements": {"summary": "Against published spectra of 18 monolayers on clean conductors (such as those of Bruix et al.), hole barriers were 0.20 eV off (root mean square, and 0.64 at worst), and the change from one channel to another 0.13 eV off, while three monolayer transistors' electron barriers (Xing et al. and Liu et al.) were 0.16 to 0.63 eV under the calculated ones. The change from one contact to another is much less sure: in those spectra it was 0.23 eV off, no better than predicting no change (0.20), and in devices, mostly of thicker flakes that were calculated as one sheet, it was 0.34 eV off against 0.42, a gain that rests on one laboratory's series, with only 5 of 14 large calculated changes measured at half their size or more. One more measured contact gave no result, as its relaxation didn't settle. A later comparison, with one spectrum each of MoSSe, WSSe, PtTe₂, phosphorene, arsenene and PbI₂ (such as that of Sakano et al.), was worse: their hole barriers were 0.38 eV off (0.73 for phosphorene), and a change of channel 0.41 eV, against 0.73 for predicting none. Beyond those, only the dichalcogenides of Mo and W, PtSe₂, InSe and GaSe were compared. The other properties, the metallic compounds and most of the other contacts weren't.", "properties": {"electron barrier": {"bar": "missed, with an error of 0.23 eV in a change of contact in spectra, against 0.20 for predicting no change, though it met the bar in devices and, over all the spectra, for a change of channel", "least_change_taken_as_resolved": "0.45 eV"}, "hole barrier": {"bar": "missed, with an error of 0.23 eV in a change of contact in spectra, against 0.20 for predicting no change, though it met the bar in devices and, over all the spectra, for a change of channel", "least_change_taken_as_resolved": "0.45 eV"}}, "failed": {"a barrier's change between two contacts, against spectra": "an error in a change of 0.23 eV, against a bar of 0.40 and 0.20 for predicting no change, though it beat that against devices"}}, "limits": "This is an ideal, clean and static contact to an undoped sheet, unlike a metal that is evaporated straight onto one. The free sheet's edges are moved rigidly, which leaves out the contact's screening of the gap and the mixing of their states. Barriers read from transistors can be far lower. Only pure Fe, Co and Ni have spin, and no charge density wave is looked for, though a contact's free top layer can relax into one. The sheet can shift one thin slab's work function by up to about 0.3 eV.", "definitions": "The electron barrier is the sheet's conduction edge less the Fermi level, and the hole barrier the Fermi level less its valence edge. The spacing is between the two facing planes of atoms. The work of separation parts the two without letting either relax.", "free_sheet": {"structure": "black phosphorus", "lattice_A": [3.287, 4.587], "ionisation_energy_eV": 5.432, "electron_affinity_eV": 3.915}, "values": {"electron_barrier_eV": 0.374, "hole_barrier_eV": 1.143, "work_function_of_slab_underside_eV": 3.962, "vacuum_level_change_on_adding_sheet_eV": 0.458, "rigid_work_of_separation_J_per_m2": 0.45, "spacing_between_outer_planes_A": 3.193}, "cells": [{"contact_thickness": "4 planes", "contact_strains": [0.0351, -0.011], "area_A2": 150.74, "weight": 0.5, "values": {"electron_barrier_eV": 0.438, "hole_barrier_eV": 1.079, "work_function_of_slab_underside_eV": 4.035, "vacuum_level_change_on_adding_sheet_eV": 0.452, "rigid_work_of_separation_J_per_m2": 0.439, "spacing_between_outer_planes_A": 3.215}, "largest_force_eV_per_A": 0.009, "structure_from_learned_potential": {"cell_A": [[6.573, 9.173, 0.0], [-13.147, 4.587, 0.0], [0.0, 0.0, 26.605]], "symbols": ["P", "P", "P", "P", "P", "P", "P", "P", "P", "P", "P", "P", "P", "P", "P", "P", "P", "P", "P", "P", "P", "P", "P", "P", "P", "P", "P", "P", "P", "P", "P", "P", "P", "P", "P", "P", "P", "P", "P", "P", "Pb", "Pb", "Pb", "Pb", "Pb", "Pb", "Pb", "Pb", "Pb", "Pb", "Pb", "Pb", "Pb", "Pb", "Pb", "Pb", "Pb", "Pb", "Pb", "Pb", "Pb", "Pb", "Pb", "Pb", "Pb", "Pb", "Pb", "Pb", "Pb", "Pb", "Pb", "Pb", "Pb", "Pb", "Pb", "Pb", "Pb", "Pb", "Pb", "Pb", "Pb", "Pb", "Pb", "Pb", "Pb", "Pb", "Pb", "Pb"], "positions_A": [[-4.665, 13.018, 19.57], [-3.028, 14.479, 19.576], [-3.017, 15.297, 17.466], [-4.663, 16.779, 17.477], [-1.38, 13.029, 19.59], [0.267, 14.482, 19.577], [0.263, 15.31, 17.472], [-1.382, 16.792, 17.47], [-1.369, 17.61, 19.583], [0.267, 19.072, 19.562], [0.26, 19.897, 17.454], [-1.388, 21.37, 17.46], [1.911, 13.025, 19.57], [3.553, 14.483, 19.557], [3.554, 15.312, 17.456], [1.912, 16.791, 17.478], [1.914, 17.62, 19.581], [3.557, 19.076, 19.563], [3.563, 19.893, 17.455], [1.915, 21.366, 17.459], [5.194, 8.428, 19.57], [6.835, 9.885, 19.571], [6.834, 10.713, 17.47], [5.192, 12.194, 17.463], [5.196, 13.024, 19.565], [6.839, 14.48, 19.563], [6.849, 15.299, 17.462], [5.207, 16.782, 17.492], [5.196, 17.617, 19.6], [6.843, 19.066, 19.599], [6.839, 19.889, 17.486], [5.2, 21.378, 17.481], [8.482, 13.022, 19.584], [10.13, 14.473, 19.584], [10.122, 15.298, 17.478], [8.484, 16.787, 17.489], [8.481, 17.61, 19.605], [10.127, 19.059, 19.592], [10.114, 19.895, 17.487], [8.472, 21.379, 17.468], [2.2, 6.902, 14.296], [1.114, 3.464, 14.332], [-0.02, 0.052, 14.443], [-1.123, 8.023, 14.366], [-2.189, 4.579, 14.402], [-3.258, 1.142, 14.365], [-4.361, 9.114, 14.441], [-5.492, 5.702, 14.33], [-6.579, 2.266, 14.294], [-7.615, 10.321, 14.306], [-8.76, 6.876, 14.294], [-9.912, 3.432, 14.304], [4.382, 8.026, 12.002], [-9.86, 9.173, 12.002], [-10.956, 5.733, 12.002], [1.096, 9.173, 12.002], [0.0, 5.733, 12.002], [-1.096, 2.293, 12.002], [-2.191, 10.32, 12.002], [-3.287, 6.88, 12.002], [-4.382, 3.44, 12.002], [-5.478, 11.466, 12.002], [-6.573, 8.026, 12.002], [-7.669, 4.586, 12.002], [0.0, 0.0, 9.299], [-7.669, 10.32, 9.299], [-8.764, 6.88, 9.299], [-3.287, 1.147, 9.299], [2.191, 6.88, 9.299], [1.096, 3.44, 9.299], [-6.573, 2.293, 9.299], [-1.096, 8.026, 9.299], [-2.191, 4.586, 9.299], [-9.86, 3.44, 9.299], [-4.382, 9.173, 9.299], [-5.478, 5.733, 9.299], [-10.956, 5.733, 7.0], [-5.478, 11.466, 7.0], [-6.573, 8.026, 7.0], [-1.096, 2.293, 7.0], [4.382, 8.026, 7.0], [3.287, 4.586, 7.0], [-4.382, 3.44, 7.0], [1.096, 9.173, 7.0], [0.0, 5.733, 7.0], [-7.669, 4.586, 7.0], [-2.191, 10.32, 7.0], [-3.287, 6.88, 7.0]]}, "structure_after_dft": {"cell_A": [[6.573, 9.173, 0.0], [-13.147, 4.587, 0.0], [0.0, 0.0, 26.605]], "symbols": ["P", "P", "P", "P", "P", "P", "P", "P", "P", "P", "P", "P", "P", "P", "P", "P", "P", "P", "P", "P", "P", "P", "P", "P", "P", "P", "P", "P", "P", "P", "P", "P", "P", "P", "P", "P", "P", "P", "P", "P", "Pb", "Pb", "Pb", "Pb", "Pb", "Pb", "Pb", "Pb", "Pb", "Pb", "Pb", "Pb", "Pb", "Pb", "Pb", "Pb", "Pb", "Pb", "Pb", "Pb", "Pb", "Pb", "Pb", "Pb", "Pb", "Pb", "Pb", "Pb", "Pb", "Pb", "Pb", "Pb", "Pb", "Pb", "Pb", "Pb", "Pb", "Pb", "Pb", "Pb", "Pb", "Pb", "Pb", "Pb", "Pb", "Pb", "Pb", "Pb"], "positions_A": [[-4.656, 13.013, 19.601], [-3.012, 14.481, 19.61], [-3.012, 15.298, 17.488], [-4.651, 16.789, 17.5], [-1.372, 13.009, 19.604], [0.27, 14.481, 19.612], [0.261, 15.308, 17.498], [-1.378, 16.8, 17.489], [-1.378, 17.617, 19.61], [0.266, 19.085, 19.6], [0.265, 19.895, 17.477], [-1.378, 21.386, 17.472], [1.914, 13.013, 19.582], [3.554, 14.486, 19.582], [3.558, 15.32, 17.476], [1.904, 16.797, 17.49], [1.91, 17.618, 19.604], [3.556, 19.085, 19.6], [3.562, 19.885, 17.472], [1.918, 21.376, 17.477], [5.201, 8.426, 19.601], [6.847, 9.893, 19.606], [6.853, 10.714, 17.492], [5.2, 12.191, 17.478], [5.203, 13.026, 19.582], [6.843, 14.499, 19.581], [6.847, 15.316, 17.464], [5.203, 16.804, 17.512], [5.197, 17.616, 19.639], [6.847, 19.079, 19.634], [6.842, 19.874, 17.491], [5.208, 21.376, 17.475], [8.487, 13.031, 19.613], [10.129, 14.502, 19.604], [10.122, 15.309, 17.475], [8.489, 16.81, 17.492], [8.483, 17.605, 19.634], [10.133, 19.068, 19.639], [10.127, 19.88, 17.513], [8.483, 21.368, 17.465], [2.186, 6.886, 14.258], [1.114, 3.46, 14.258], [-0.034, 0.019, 14.296], [-1.106, 7.986, 14.274], [-2.191, 4.587, 14.292], [-3.277, 1.186, 14.275], [-4.348, 9.154, 14.302], [-5.497, 5.713, 14.258], [-6.568, 2.288, 14.259], [-7.631, 10.348, 14.26], [-8.764, 6.88, 14.248], [-9.898, 3.411, 14.259], [4.382, 8.026, 11.954], [-9.86, 9.173, 11.954], [-10.956, 5.733, 11.954], [1.096, 9.173, 11.954], [0.0, 5.733, 11.954], [-1.096, 2.293, 11.954], [-2.191, 10.32, 11.954], [-3.287, 6.88, 11.954], [-4.382, 3.44, 11.954], [-5.478, 11.466, 11.954], [-6.573, 8.026, 11.954], [-7.669, 4.586, 11.954], [0.0, 0.0, 9.315], [-7.669, 10.32, 9.315], [-8.764, 6.88, 9.315], [-3.287, 1.147, 9.315], [2.191, 6.88, 9.315], [1.096, 3.44, 9.315], [-6.573, 2.293, 9.315], [-1.096, 8.026, 9.315], [-2.191, 4.586, 9.315], [-9.86, 3.44, 9.315], [-4.382, 9.173, 9.315], [-5.478, 5.733, 9.315], [-10.956, 5.733, 7.046], [-5.478, 11.466, 7.046], [-6.573, 8.026, 7.046], [-1.096, 2.293, 7.046], [4.382, 8.026, 7.046], [3.287, 4.586, 7.046], [-4.382, 3.44, 7.046], [1.096, 9.173, 7.046], [0.0, 5.733, 7.046], [-7.669, 4.586, 7.046], [-2.191, 10.32, 7.046], [-3.287, 6.88, 7.046]]}}, {"contact_thickness": "5 planes", "contact_strains": [0.0351, -0.011], "area_A2": 150.74, "weight": 0.5, "values": {"electron_barrier_eV": 0.31, "hole_barrier_eV": 1.207, "work_function_of_slab_underside_eV": 3.888, "vacuum_level_change_on_adding_sheet_eV": 0.465, "rigid_work_of_separation_J_per_m2": 0.462, "spacing_between_outer_planes_A": 3.172}, "largest_force_eV_per_A": 0.039, "structure_from_learned_potential": {"cell_A": [[6.573, 9.173, 0.0], [-13.147, 4.587, 0.0], [0.0, 0.0, 28.913]], "symbols": ["P", "P", "P", "P", "P", "P", "P", "P", "P", "P", "P", "P", "P", "P", "P", "P", "P", "P", "P", "P", "P", "P", "P", "P", "P", "P", "P", "P", "P", "P", "P", "P", "P", "P", "P", "P", "P", "P", "P", "P", "Pb", "Pb", "Pb", "Pb", "Pb", "Pb", "Pb", "Pb", "Pb", "Pb", "Pb", "Pb", "Pb", "Pb", "Pb", "Pb", "Pb", "Pb", "Pb", "Pb", "Pb", "Pb", "Pb", "Pb", "Pb", "Pb", "Pb", "Pb", "Pb", "Pb", "Pb", "Pb", "Pb", "Pb", "Pb", "Pb", "Pb", "Pb", "Pb", "Pb", "Pb", "Pb", "Pb", "Pb", "Pb", "Pb", "Pb", "Pb", "Pb", "Pb", "Pb", "Pb", "Pb", "Pb", "Pb", "Pb", "Pb", "Pb", "Pb", "Pb"], "positions_A": [[-10.864, 12.437, 21.913], [-9.221, 13.883, 21.908], [-9.241, 14.735, 19.794], [-10.88, 16.219, 19.798], [-7.579, 12.432, 21.902], [-5.941, 13.887, 21.889], [-5.964, 14.733, 19.782], [-7.602, 16.218, 19.783], [-7.586, 17.025, 21.895], [-5.936, 18.476, 21.887], [-5.932, 19.282, 19.778], [-7.563, 20.778, 19.804], [-4.289, 12.447, 21.88], [-2.655, 13.908, 21.882], [-2.657, 14.709, 19.756], [-4.302, 16.199, 19.75], [-4.294, 17.017, 21.869], [-2.65, 18.473, 21.878], [-2.638, 19.293, 19.768], [-4.29, 20.768, 19.792], [-1.003, 7.867, 21.91], [0.648, 9.31, 21.911], [0.65, 10.126, 19.796], [-0.988, 11.609, 19.778], [-1.009, 12.461, 21.893], [0.631, 13.912, 21.887], [0.641, 14.742, 19.764], [-1.024, 16.211, 19.746], [-0.999, 17.03, 21.868], [0.639, 18.489, 21.856], [0.633, 19.316, 19.739], [-1.014, 20.799, 19.774], [2.27, 12.455, 21.908], [3.92, 13.901, 21.889], [3.916, 14.734, 19.781], [2.283, 16.234, 19.767], [2.286, 17.039, 21.883], [3.928, 18.496, 21.878], [3.94, 19.302, 19.764], [2.297, 20.781, 19.766], [2.188, 7.029, 16.777], [1.169, 3.441, 16.819], [0.093, 0.121, 16.922], [-1.08, 7.904, 16.93], [-2.209, 4.646, 16.89], [-3.222, 1.087, 16.738], [-4.33, 9.13, 16.761], [-5.485, 5.552, 16.76], [-6.641, 2.303, 16.711], [-7.685, 10.305, 16.677], [-8.67, 6.943, 16.696], [-10.007, 3.36, 16.92], [4.382, 8.026, 14.345], [-9.86, 9.173, 14.345], [-10.956, 5.733, 14.345], [1.096, 9.173, 14.345], [0.0, 5.733, 14.345], [-1.096, 2.293, 14.345], [-2.191, 10.32, 14.345], [-3.287, 6.88, 14.345], [-4.382, 3.44, 14.345], [-5.478, 11.466, 14.345], [-6.573, 8.026, 14.345], [-7.669, 4.586, 14.345], [0.0, 0.0, 11.898], [-7.669, 10.32, 11.898], [-8.764, 6.88, 11.898], [-3.287, 1.147, 11.898], [2.191, 6.88, 11.898], [1.096, 3.44, 11.898], [-6.573, 2.293, 11.898], [-1.096, 8.026, 11.898], [-2.191, 4.586, 11.898], [-9.86, 3.44, 11.898], [-4.382, 9.173, 11.898], [-5.478, 5.733, 11.898], [-10.956, 5.733, 9.314], [-5.478, 11.466, 9.314], [-6.573, 8.026, 9.314], [-1.096, 2.293, 9.314], [4.382, 8.026, 9.314], [3.287, 4.586, 9.314], [-4.382, 3.44, 9.314], [1.096, 9.173, 9.314], [0.0, 5.733, 9.314], [-7.669, 4.586, 9.314], [-2.191, 10.32, 9.314], [-3.287, 6.88, 9.314], [-8.764, 6.88, 7.0], [-9.86, 3.44, 7.0], [-4.382, 9.173, 7.0], [1.096, 3.44, 7.0], [-13.147, 4.586, 7.0], [-7.669, 10.32, 7.0], [-2.191, 4.586, 7.0], [-3.287, 1.147, 7.0], [2.191, 6.88, 7.0], [-5.478, 5.733, 7.0], [-6.573, 2.293, 7.0], [-1.096, 8.026, 7.0]]}, "structure_after_dft": {"cell_A": [[6.573, 9.173, 0.0], [-13.147, 4.587, 0.0], [0.0, 0.0, 28.913]], "symbols": ["P", "P", "P", "P", "P", "P", "P", "P", "P", "P", "P", "P", "P", "P", "P", "P", "P", "P", "P", "P", "P", "P", "P", "P", "P", "P", "P", "P", "P", "P", "P", "P", "P", "P", "P", "P", "P", "P", "P", "P", "Pb", "Pb", "Pb", "Pb", "Pb", "Pb", "Pb", "Pb", "Pb", "Pb", "Pb", "Pb", "Pb", "Pb", "Pb", "Pb", "Pb", "Pb", "Pb", "Pb", "Pb", "Pb", "Pb", "Pb", "Pb", "Pb", "Pb", "Pb", "Pb", "Pb", "Pb", "Pb", "Pb", "Pb", "Pb", "Pb", "Pb", "Pb", "Pb", "Pb", "Pb", "Pb", "Pb", "Pb", "Pb", "Pb", "Pb", "Pb", "Pb", "Pb", "Pb", "Pb", "Pb", "Pb", "Pb", "Pb", "Pb", "Pb", "Pb", "Pb"], "positions_A": [[-10.87, 12.442, 21.941], [-9.221, 13.904, 21.935], [-9.235, 14.709, 19.801], [-10.869, 16.209, 19.781], [-7.584, 12.429, 21.917], [-5.94, 13.9, 21.913], [-5.942, 14.712, 19.791], [-7.589, 16.198, 19.77], [-7.58, 17.013, 21.889], [-5.94, 18.487, 21.892], [-5.931, 19.313, 19.778], [-7.578, 20.795, 19.804], [-4.294, 12.434, 21.905], [-2.651, 13.906, 21.91], [-2.644, 14.705, 19.783], [-4.289, 16.195, 19.779], [-4.293, 17.02, 21.897], [-2.653, 18.492, 21.903], [-2.653, 19.308, 19.78], [-4.29, 20.804, 19.809], [-1.005, 7.86, 21.921], [0.639, 9.33, 21.918], [0.638, 10.126, 19.784], [-0.998, 11.624, 19.793], [-1.01, 12.434, 21.923], [0.637, 13.898, 21.934], [0.636, 14.714, 19.807], [-1.005, 16.205, 19.787], [-1.007, 17.024, 21.909], [0.635, 18.495, 21.903], [0.627, 19.309, 19.78], [-1.013, 20.805, 19.784], [2.278, 12.426, 21.912], [3.921, 13.895, 21.914], [3.921, 14.726, 19.8], [2.274, 16.21, 19.785], [2.282, 17.027, 21.902], [3.922, 18.501, 21.9], [3.929, 19.308, 19.778], [2.28, 20.792, 19.785], [2.197, 6.94, 16.62], [1.098, 3.433, 16.62], [0.038, 0.085, 16.644], [-1.085, 7.949, 16.663], [-2.204, 4.638, 16.648], [-3.272, 1.13, 16.601], [-4.337, 9.171, 16.597], [-5.495, 5.661, 16.615], [-6.609, 2.297, 16.591], [-7.664, 10.328, 16.571], [-8.736, 6.903, 16.583], [-9.938, 3.373, 16.638], [4.382, 8.026, 14.296], [-9.86, 9.173, 14.296], [-10.956, 5.733, 14.296], [1.096, 9.173, 14.296], [0.0, 5.733, 14.296], [-1.096, 2.293, 14.296], [-2.191, 10.32, 14.296], [-3.287, 6.88, 14.296], [-4.382, 3.44, 14.296], [-5.478, 11.466, 14.296], [-6.573, 8.026, 14.296], [-7.669, 4.586, 14.296], [0.0, 0.0, 11.87], [-7.669, 10.32, 11.87], [-8.764, 6.88, 11.87], [-3.287, 1.147, 11.87], [2.191, 6.88, 11.87], [1.096, 3.44, 11.87], [-6.573, 2.293, 11.87], [-1.096, 8.026, 11.87], [-2.191, 4.586, 11.87], [-9.86, 3.44, 11.87], [-4.382, 9.173, 11.87], [-5.478, 5.733, 11.87], [-10.956, 5.733, 9.384], [-5.478, 11.466, 9.384], [-6.573, 8.026, 9.384], [-1.096, 2.293, 9.384], [4.382, 8.026, 9.384], [3.287, 4.586, 9.384], [-4.382, 3.44, 9.384], [1.096, 9.173, 9.384], [0.0, 5.733, 9.384], [-7.669, 4.586, 9.384], [-2.191, 10.32, 9.384], [-3.287, 6.88, 9.384], [-8.764, 6.88, 7.132], [-9.86, 3.44, 7.132], [-4.382, 9.173, 7.132], [1.096, 3.44, 7.132], [-13.147, 4.586, 7.132], [-7.669, 10.32, 7.132], [-2.191, 4.586, 7.132], [-3.287, 1.147, 7.132], [2.191, 6.88, 7.132], [-5.478, 5.733, 7.132], [-6.573, 2.293, 7.132], [-1.096, 8.026, 7.132]]}}], "run_times": ["starting structure from the learned potential PET-MAD, 2 runs (88 to 100 atoms): 28 to 40 s each on 16 vCPUs (AMD EPYC).", "r²SCAN+rVV10 relaxation in our DFT code (88 atoms): 878 s on 16 vCPUs (AMD EPYC).", "r²SCAN+rVV10 single point in our DFT code, 2 runs (88 to 100 atoms): 64 to 96 s each on 60 vCPUs (AMD EPYC).", "r²SCAN+rVV10 single points on the whole and its two parts in our DFT code (88 atoms): 212 s on 16 vCPUs (AMD EPYC).", "r²SCAN+rVV10 relaxation in our DFT code (100 atoms): 277 s on 60 vCPUs (AMD EPYC).", "r²SCAN+rVV10 single points on the whole and its two parts in our DFT code (100 atoms): 143 s on 60 vCPUs (AMD EPYC)."]}